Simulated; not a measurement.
{"formula": "TlLaTeS", "space_group": "R-3m", "property": "refractive index and optical absorption", "method": {"name": "r²SCAN+rVV10 by independent particles, moved to HSE06's gap, without excitons, local fields, phonons or spin–orbit coupling", "program": "dft", "known_error": "In our tests on 54 crystals with direct gaps over 1.2 eV, it missed the refractive index measured below the gap by 3% on average, while Abbe numbers were about a quarter too high, and absorption near the edge was often only half the measured."}, "notes": ["If p, d or f levels of Tl and Te form a band edge, spin–orbit coupling mixes them, which can brighten a weak or forbidden transition, though not one that parity forbids, and can shrink the spread between polarisations. r²SCAN+rVV10 misplaces the f levels of La, so the transitions from or to them are unreliable.", "The onsets share the error of HSE06's gap. In our tests on 150 semiconductors to which it gave 1 to 4 eV, HSE06 missed the measured gap by 0.3 eV on average, and was up to about 1 eV too narrow in ionic ones.", "The remaining notes are on the crystal's structure and ground state.", "The gap in r²SCAN+rVV10 is typically 20 to 30% too narrow, by our tests.", "With spin–orbit coupling a gap in r²SCAN+rVV10 is usually too narrow, so it needn't be nearer the real one than the gap without."], "caution": "Some of these results are doubtful; see the notes after them.", "structure": {"cell": {"a": 4.692, "c": 41.762}, "sites": [["Tl", "6c", 0, 0, 0.197], ["La", "6c", 0, 0, 0.3774], ["Te", "6c", 0, 0, 0.0941], ["S", "6c", 0, 0, 0.3079]], "relaxed_in": "r²SCAN+rVV10", "starting_structure": "a calculated one from the Alexandria database"}, "values": {"refractive_index_at_long_wavelengths": 2.88, "electronic_permittivity": 8.29, "refractive_index_at_589_nm": 3.4, "refractive_index_at_589_nm_by_polarisation": {"across c": 3.31, "along c": 3.56}, "birefringence_at_long_wavelengths": 0.053, "birefringence_at_589_nm": 0.244, "abbe_number": null, "onset_of_direct_absorption_at_1_per_μm_eV": 2.32, "onset_above_band_gap_eV": 0.52, "onset_of_direct_absorption_at_10_per_μm_eV": 2.52, "direct_absorption_at_589_nm_per_μm": 0.32, "efficiency_of_an_ideal_solar_cell_0.5_μm_thick_by_direct_absorption_percent": 13.8}, "ground_state": {"method": "r²SCAN+rVV10", "program": "dft", "energy_above_hull_meV_per_atom": 31, "magnetic_order": "none"}, "notes_on_the_results": {"notes": ["Every transition is moved up by 0.20 eV, which makes the least direct gap 2.06 eV, as in HSE06. The band gap in HSE06 is 1.80 eV, and without phonons nothing is absorbed between the two.", "The transition across r²SCAN+rVV10's least direct gap, at Γ, is weak: its Kane energy 2|p|²/m is 0.76 eV, as a mean over polarisations (0.00 across c and 2.3 along c). The first transition at that point whose mean Kane energy is 1 eV or more lies 0.71 eV higher.", "Some polarisation reaches 1 per μm at 2.12 eV, and at 2.46 eV all of them do, a spread of 0.35 eV. By axis, it is first reached at 2.46 eV across c and 2.12 eV along c.", "Up to 9 eV, the mean ε₂, smoothed by 0.1 eV, has peaks of 5.7 at 2.7 eV, 18 at 3.8 eV and 4.7 at 7.6 eV.", "Light of 589 nm lies above the direct gap, so the index there is the real part of a complex one, which we haven't tested and which can change fast with the wavelength. The mean index rises by 0.9584 from 656 to 486 nm, for an Abbe number of 2.5, which doesn't count, since the crystal absorbs at or near those wavelengths.", "Sunlight (AM1.5G) offers 19.7 mA/cm² above the band gap of 1.80 eV, of which a film 500 nm thick on a mirror, with no reflection at its front, absorbs 10.1 by direct transitions. With only the radiative loss of a perfect absorber with that gap, a film's efficiency would be 13.8%.", "Spin–orbit coupling, which is left out, narrows the least direct gap by 0.30 eV, and may move the onsets by as much. The absorption at 589 nm could then be much stronger. A solar cell's efficiency could be far from this one."]}, "run_times": {"this_property": ["HSE06 single point with band energies (8 atoms, 49 k-points, bands at 4 k-points): 29 s on 16 vCPUs (Intel Xeon).", "r²SCAN+rVV10 single point with independent-particle optics (8 atoms, 100 k-points, 117 bands, k·p interpolation between the k-points): 52 s on 4 vCPUs (Intel Xeon).", "r²SCAN+rVV10 single point with independent-particle optics (8 atoms, 100 k-points, 1 k-point for the optics, 41 empty bands): 35 s on 4 vCPUs (Intel Xeon).", "Together these used 14 vCPU-minutes."]}}